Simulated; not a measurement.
{"formula": "C3H4KN3OS3", "space_group": "P-1", "property": "band gap", "method": {"name": "HSE06, without phonons or spin–orbit coupling, but for the values that name the coupling", "program": "dft", "known_error": "In our tests on 150 semiconductors to which it gave 1 to 4 eV, HSE06 missed the measured gap by 0.3 eV on average, and was up to about 1 eV too narrow in ionic ones."}, "notes": ["Coordinates of k are in the reciprocal axes of the conventional cell."], "values": {"band_gap_eV": 3.15, "gap_type": "direct", "valence_top_at": "zone-boundary point k = (0.5, 0.5, 0.5)", "conduction_bottom_at": "zone-boundary point k = (0.5, 0.5, 0.5)", "least_direct_gap_eV": 3.15, "band_gap_with_spin_orbit_eV": 3.15}, "structure": {"cell": {"a": 7.143, "b": 10.264, "c": 11.563, "alpha": 75.94, "beta": 81.53, "gamma": 88.87}, "sites": [["K", "2i", 0.2247, 0.3727, 0.4035], ["K", "2i", 0.2298, 0.5652, 0.0482], ["C", "2i", 0.0781, 0.2353, 0.0998], ["C", "2i", 0.1903, 0.0272, 0.0592], ["C", "2i", 0.2253, 0.027, 0.5206], ["C", "2i", 0.2599, 0.2396, 0.9164], ["C", "2i", 0.3266, 0.8146, 0.4825], ["C", "2i", 0.4056, 0.0252, 0.3381], ["O", "2i", 0.0563, 0.5906, 0.2891], ["O", "2i", 0.4793, 0.4132, 0.1694], ["N", "2i", 0.087, 0.098, 0.1301], ["N", "2i", 0.1626, 0.3059, 0.992], ["N", "2i", 0.2402, 0.8895, 0.5554], ["N", "2i", 0.2742, 0.1025, 0.9516], ["N", "2i", 0.3113, 0.0943, 0.412], ["N", "2i", 0.407, 0.8866, 0.3729], ["H", "2i", 0.0196, 0.0445, 0.2131], ["H", "2i", 0.0872, 0.682, 0.2891], ["H", "2i", 0.0748, 0.4044, 0.7261], ["H", "2i", 0.1759, 0.8385, 0.6397], ["H", "2i", 0.3503, 0.0519, 0.8934], ["H", "2i", 0.4301, 0.5397, 0.7996], ["H", "2i", 0.4802, 0.8342, 0.3156], ["H", "2i", 0.4943, 0.6832, 0.8074], ["S", "2i", 0.0433, 0.6865, 0.8004], ["S", "2i", 0.1036, 0.106, 0.6191], ["S", "2i", 0.2136, 0.8617, 0.1024], ["S", "2i", 0.3339, 0.6468, 0.5255], ["S", "2i", 0.3683, 0.3192, 0.7779], ["S", "2i", 0.4712, 0.8995, 0.7967]], "relaxed_in": "r²SCAN+rVV10", "starting_structure": "a measured one from the Crystallography Open Database"}, "ground_state": {"method": "r²SCAN+rVV10", "program": "dft", "energy_above_hull_meV_per_atom": 79, "band_gap_eV": 2.49, "magnetic_order": "none"}, "notes_on_the_results": {"notes": ["Spin–orbit coupling doesn't change the gap in r²SCAN on this structure, and so is taken not to change HSE06's."]}, "run_times": {"this_property": ["HSE06 single point with band energies (60 atoms, 12 k-points, bands at 6 k-points): 38 s on 32 vCPUs (AMD EPYC).", "r²SCAN single point, 2 runs (60 atoms): 10 s (12 k-points) and 24 s (54 k-points) on 16 vCPUs (AMD EPYC).", "r²SCAN single point with band energies, 3 runs (60 atoms, 12 k-points): from 15 s (bands at 15 k-points) to 50 s (bands at 82 k-points) on 16 vCPUs (AMD EPYC), summing to 90 s.", "r²SCAN+SOC single point with band energies (60 atoms, 12 k-points, with a search for the band edges over many further k-points): 38 s on 16 vCPUs (AMD EPYC).", "Together these used 63 vCPU-minutes.", "Of these, the runs added for a study of the band edges with spin–orbit coupling (methods run: r²SCAN, r²SCAN+SOC) used 43 vCPU-minutes.", "A calculation may also rest on runs that weren't added for it."]}}